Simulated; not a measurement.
{"formula": "Na3Np2SbTe6", "space_group": "C2/m", "property": "band gap", "method": {"name": "HSE06, without phonons or spin–orbit coupling", "program": "dft", "known_error": "We have no test on such magnets, and in our tests on four magnetic dioxides of actinides HSE06 missed the measured gap by 0.3 eV on average."}, "notes": ["Whether the gap is direct is judged in the zone of the magnetic cell, which is twice as large as the crystal's primitive cell and folds its bands.", "Spin–orbit coupling, which is left out, splits a partly filled f shell, and may change this gap markedly.", "The remaining notes are on the crystal's structure and ground state.", "A partly filled 5f shell has several states in r²SCAN, and a calculation can end in one that is up to 0.1 eV per atom above the lowest, with another gap and another ranking of the magnetic orders.", "The ground state's moments on neptunium are the spins alone, without the orbital moments that spin–orbit coupling brings. The real moments on neptunium, and their order, may be quite different, or they may vanish.", "r²SCAN+rVV10 can choose the wrong magnetic order, or give one to a crystal that really has none."], "caution": "The crystal's structure or ground state is in some doubt; see the notes after the results.", "structure": {"cell": {"a": 7.772, "b": 13.514, "c": 7.828, "beta": 109.44}, "sites": [["Na", "2a", 0, 0, 0], ["Na", "4g", 0, 0.3345, 0], ["Np", "4h", 0, 0.1662, 0.5], ["Sb", "2d", 0, 0.5, 0.5], ["Te", "4i", 0.2534, 0, 0.7377], ["Te", "8j", 0.242, 0.3373, 0.7389]], "relaxed_in": "r²SCAN+rVV10", "starting_structure": "a calculated one from the Alexandria database"}, "values": {"band_gap_eV": 1.94, "gap_type": "direct", "least_direct_gap_eV": 1.94, "band_gap_with_spin_orbit_eV": null}, "ground_state": {"method": "r²SCAN+rVV10", "program": "dft", "energy_above_hull_meV_per_atom": 7, "band_gap_eV": 1.28, "band_gap_with_spin_orbit_eV": 1.06, "magnetic_order": "antiferromagnetic", "kind_of_order_is_decided_in_this_method": false}, "notes_on_the_results": {"notes": ["HSE06 with spin–orbit coupling isn't set up here for magnets. The change that the coupling makes in r²SCAN+rVV10 would leave a gap of 1.72 eV, but what it does to this partly filled shell there needn't hold in HSE06.", "The remaining notes are on the crystal's structure and ground state.", "In its magnetic order, a distortion strains the crystal by up to 0.4% and shifts atoms by up to 0.01 Å, which is averaged out in the structure that is given.", "The ground state's band edges weren't searched for again with spin–orbit coupling, so its gap with that may be too wide.", "Its orders lie further apart than couplings of spins could put them, mostly by their fillings of the 5f orbitals, so the order is in doubt."]}, "run_times": {"this_property": ["HSE06 single point with band energies, with its SCF unconverged, 2 runs (24 atoms, 12 k-points, bands at 7 k-points, spin-polarised): 3.8 to 9.7 min each on 32 vCPUs (Intel Xeon).", "PBEsol+U single point, 2 runs (24 atoms, 4 k-points, spin-polarised): 33 s to 10 min each on 4 vCPUs (Intel Xeon).", "PBEsol+U search for the lowest filling of the orbitals (24 atoms, 4 k-points, spin-polarised, light settings): 11 min on 4 vCPUs (Intel Xeon).", "HSE06 single point with band energies (24 atoms, 12 k-points, bands at 7 k-points, spin-polarised): 47 min on 32 vCPUs (Intel Xeon).", "Together these used 34 vCPU-hours."]}}